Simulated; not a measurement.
{"material": "amorphous Ti₈₀Zn₂₀ oxide", "family": "optical oxide films and glasses", "design": {"base": "Ti", "second": "Zn", "second_percent": 20, "third": null, "third_percent": 0, "fourth": null, "fourth_percent": 0}, "nominal_atomic_percent": {"O": 64.29, "Ti": 28.57, "Zn": 7.14}, "method": "One cell of this glass, which learned potentials quenched from the melt and DFT then relaxed. One cell's values scatter about the glass's. Springs kept the hot anions from pairing. So fast a quench leaves more disorder than a real glass has, and the composition may really crystallise or unmix. VASP then calculated the cells in r²SCAN+rVV10 at one k-point, without spin. A cell counts as relaxed if no force is over 0.15 eV/Å. A learned potential proposes how the ions follow a strain or a field, and directions in which it slides are pinned. That can leave one cell's modulus a fifth too high. The moduli are Voigt's averages, an upper bound. Neighbours are counted within 1.32 times the cation's usual distance to its three nearest anions, and their means are over the cations. The mean bond length averages each kind of bond's median. The formation energy is from the elements' crystals and molecules, whose runs had their own cutoff and k-meshes, with no correction. The electrons' responses are plain r²SCAN's. The spectrum is of independent electrons on a finer mesh, with the empty bands raised by HSE06's shift. Tauc's line is fitted where α is 30,000 to 200,000 per cm, and no gap is given where it ends well below the cells' lowest transitions. The index is at 633 nm, from ε∞ in a finite field, with that spectrum's dispersion.", "check_against_measurements": {"summary": "Against measurements on dense films and bulk glasses of oxides and oxynitrides, this method's mean error, and its root-mean-square error in a change, were: density 1% low and 5% (45 cases); Young's modulus 18% low and 21% (29 cases); index 1% high and 3% (34 cases); dielectric constant κ 3% low and 37% (76 cases); Tauc gap 13% low and 23% (31 cases, and 1 with no value). Over amorphous materials of all sorts, they were 1% high and 2% for 50 bond lengths, and 1% high and 13% for 53 coordination numbers. No formation energy or thermal conductivity was compared.", "properties": {"density": {"bar": "met", "least_change_taken_as_resolved": "12%"}, "Young's modulus": {"bar": "missed, with an error in a change of 21% (23% among films), against a bar of 11% and 64% for predicting no change", "least_change_taken_as_resolved": "26%"}, "refractive index": {"bar": "missed, with an error in a change of 4.1% among films, against a bar of 3.5% and 19% for predicting no change", "least_change_taken_as_resolved": "7%"}, "dielectric constant κ": {"bar": "missed, with an error in a change of 37% (45% among films), against a bar of 15% and 90% for predicting no change", "least_change_taken_as_resolved": "57%"}, "Tauc gap": {"bar": "missed, with an error in a change of 23%, against a bar of 9% and 39% for predicting no change", "least_change_taken_as_resolved": "26%"}, "mean bond length": {"bar": "missed, with an error in a change of 2.7% among films, against a bar of 2% and 22% for predicting no change", "least_change_taken_as_resolved": "4%"}, "mean coordination number": {"bar": "missed, with an error in a change of 13% (15% among films), against a bar of 10% and 69% for predicting no change", "least_change_taken_as_resolved": "17%"}}}, "atoms_in_the_cell": {"O": 63, "Ti": 28, "Zn": 7}, "density_g_per_cm3": 4.266, "youngs_modulus_gpa": 124.074, "mean_coordination": 5.4, "mean_bond_length_angstrom": 1.949, "formation_energy_ev_per_atom": -3.064, "static_dielectric_constant": 31.11, "refractive_index": 2.402, "tauc_gap_ev": 3.969, "bulk_modulus_gpa": 120.678, "shear_modulus_gpa": 46.692, "electronic_dielectric_constant": 5.425, "hse06_gap_between_levels_at_gamma_ev": 4.074, "failures": [], "structure_from_the_learned_potential": {"cubic_cell_side_angstrom": 10.273, "positions_angstrom": {"O": [[7.963, 3.706, 8.495], [5.614, 1.046, 2.16], [2.013, 7.68, 0.21], [9.643, 0.482, 1.928], [0.731, 5.98, 9.075], [7.533, 2.235, 0.637], [4.121, 0.428, 10.254], [2.429, 7.102, 3.904], [4.135, 4.628, 8.58], [10.259, 2.791, 6.626], [9.148, 4.355, 4.652], [8.714, 7.237, 3.339], [1.255, 5.173, 5.586], [4.366, 8.338, 9.323], [7.502, 9.936, 7.192], [5.986, 1.943, 8.791], [0.126, 1.724, 4.196], [7.113, 9.364, 2.454], [2.886, 9.062, 5.95], [6.712, 4.456, 5.127], [6.181, 4.418, 10.258], [9.332, 5.66, 7.041], [0.124, 6.06, 1.29], [0.467, 9.145, 3.403], [9.933, 3.36, 0.084], [5.111, 1.474, 4.808], [1.877, 4.454, 7.861], [6.939, 7.852, 8.654], [1.027, 4.46, 3.236], [4.306, 8.499, 1.938], [9.675, 0.392, 8.99], [6.639, 6.957, 1.52], [5.927, 3.941, 2.672], [2.047, 10.262, 1.212], [4.028, 5.125, 5.489], [9.447, 7.952, 8.586], [3.61, 4.658, 2.817], [2.628, 6.914, 7.731], [8.353, 5.919, 9.955], [5.601, 6.669, 4.017], [0.499, 7.558, 5.819], [5.124, 3.014, 6.815], [1.55, 2.301, 1.837], [8.426, 4.592, 1.979], [9.156, 8.233, 0.991], [2.185, 4.473, 0.425], [2.548, 3.134, 4.861], [6.467, 5.472, 7.542], [7.697, 1.937, 6.297], [4.923, 10.176, 6.923], [5.798, 9.247, 4.529], [2.566, 1.365, 6.775], [4.229, 2.783, 0.671], [1.695, 1.875, 9.219], [4.2, 6.003, 0.367], [8.379, 10.044, 4.446], [7.479, 7.269, 5.963], [7.035, 10.05, 10.08], [0.124, 0.022, 6.417], [7.688, 2.084, 3.659], [2.481, 0.221, 3.993], [5.011, 7.554, 6.653], [2.151, 9.487, 8.477]], "Ti": [[8.047, 6.449, 8.233], [2.596, 5.313, 4.149], [5.979, 1.139, 0.3], [8.968, 9.191, 2.688], [5.775, 3.962, 8.425], [1.149, 0.522, 7.911], [5.794, 8.036, 2.867], [2.766, 5.666, 9.367], [3.327, 9.017, 0.515], [8.235, 9.408, 8.801], [4.685, 4.418, 1.316], [0.929, 6.113, 7.117], [9.182, 0.991, 5.516], [3.626, 8.444, 7.643], [7.601, 3.843, 3.543], [0.671, 3.389, 4.955], [0.745, 4.261, 1.449], [1.109, 0.707, 2.774], [6.043, 1.436, 7.011], [6.41, 8.695, 6.219], [5.685, 5.904, 5.672], [8.47, 6.485, 1.702], [0.268, 7.353, 10.181], [8.015, 3.923, 0.003], [6.505, 0.624, 3.609], [3.517, 0.542, 5.507], [2.721, 1.682, 0.434], [1.597, 8.483, 4.714]], "Zn": [[9.129, 6.44, 5.079], [9.299, 1.399, 0.308], [5.741, 7.137, 10.064], [4.666, 3.348, 4.21], [3.16, 3.503, 6.787], [0.445, 3.373, 8.538], [8.358, 3.849, 6.506]]}}, "structure_relaxed_by_dft": {"cubic_cell_side_angstrom": 10.298, "positions_angstrom": {"O": [[7.864, 3.689, 8.461], [5.7, 1.034, 2.123], [1.841, 8.109, 0.496], [9.693, 0.411, 1.871], [0.944, 6.177, 9.106], [7.598, 2.162, 0.567], [4.115, 0.625, 10.27], [2.347, 7.24, 4.082], [3.956, 4.017, 8.669], [10.265, 2.755, 6.558], [9.212, 4.423, 4.598], [8.699, 7.231, 3.304], [1.233, 5.255, 5.552], [4.361, 8.477, 9.384], [7.585, 9.932, 7.176], [6.009, 1.873, 8.754], [0.133, 1.792, 4.172], [7.152, 9.361, 2.449], [2.93, 9.072, 6.017], [6.832, 4.485, 5.244], [6.106, 4.233, 10.296], [9.376, 5.585, 7.162], [0.053, 6.058, 1.221], [0.446, 9.205, 3.464], [9.885, 3.4, 10.276], [5.181, 1.396, 4.814], [1.76, 4.423, 7.784], [6.925, 7.88, 8.634], [1.132, 4.507, 3.199], [4.362, 8.584, 1.936], [9.705, 0.339, 8.966], [6.568, 6.91, 1.486], [5.844, 4.019, 2.896], [2.216, 0.198, 1.375], [4.104, 5.147, 5.399], [9.422, 7.908, 8.635], [3.6, 5.317, 2.622], [2.826, 6.779, 7.738], [8.235, 5.878, 9.941], [5.757, 6.719, 4.074], [0.415, 7.585, 5.939], [5.227, 2.986, 6.725], [1.282, 2.338, 1.78], [8.378, 4.585, 1.934], [9.097, 8.225, 0.965], [2.071, 4.387, 0.354], [2.595, 3.205, 4.855], [6.285, 5.493, 7.679], [7.775, 1.903, 6.259], [5.03, 10.144, 6.914], [5.894, 9.255, 4.54], [2.647, 1.341, 6.812], [4.031, 2.915, 1.151], [1.642, 1.85, 9.226], [4.197, 5.947, 0.072], [8.426, 10.143, 4.4], [7.549, 7.209, 6.084], [7.048, 9.99, 10.099], [0.251, 10.29, 6.348], [7.709, 2.151, 3.597], [2.444, 0.264, 4.094], [5.055, 7.577, 6.64], [2.122, 9.427, 8.477]], "Ti": [[7.985, 6.434, 8.212], [2.647, 5.442, 4.12], [6.055, 1.077, 0.274], [9.001, 9.187, 2.696], [5.757, 3.852, 8.431], [1.186, 0.482, 7.94], [5.844, 8.048, 2.857], [2.824, 5.404, 9.256], [3.367, 9.179, 0.549], [8.263, 9.377, 8.81], [4.749, 4.516, 1.454], [0.899, 6.113, 7.147], [9.302, 1.015, 5.521], [3.647, 8.374, 7.677], [7.649, 3.903, 3.567], [0.745, 3.47, 4.896], [0.683, 4.252, 1.429], [1.08, 0.717, 2.798], [6.13, 1.371, 6.986], [6.46, 8.712, 6.223], [5.751, 5.939, 5.714], [8.447, 6.501, 1.638], [0.3, 7.441, 10.246], [7.982, 3.897, 10.263], [6.573, 0.64, 3.597], [3.57, 0.487, 5.517], [2.688, 1.852, 0.488], [1.505, 8.594, 4.877]], "Zn": [[9.162, 6.454, 5.072], [9.413, 1.401, 0.273], [5.7, 7.182, 10.018], [4.865, 3.369, 4.566], [3.104, 3.326, 6.86], [0.382, 3.297, 8.485], [8.414, 3.82, 6.498]]}}, "run_times": ["melt and quench on the learned potential PET-MAD-S 1.6 (with VASP's single points, to correct its pressure), 6 runs (98 to 101 atoms): 9,150 to 12,760 s each on 4 vCPUs (AMD EPYC).", "r²SCAN+rVV10 relaxation in VASP, 6 runs (98 to 101 atoms): 1,065 to 18,581 s each on 16 vCPUs (AMD EPYC, Intel Xeon).", "r²SCAN response to a field in VASP, 3 runs (98 atoms): 967 to 4,463 s each on 16 vCPUs (AMD EPYC, Intel Xeon).", "r²SCAN+rVV10 force constants in VASP, 3 runs (98 atoms): 1,789 to 5,749 s each on 16 vCPUs (AMD EPYC, Intel Xeon).", "r²SCAN+rVV10 elastic constants in VASP, 5 runs (98 atoms): 2,116 to 10,248 s each on 16 vCPUs (AMD EPYC, Intel Xeon).", "HSE06 levels in VASP, 3 runs (98 atoms): 304 to 361 s each on 16 vCPUs (AMD EPYC).", "r²SCAN optical spectrum in VASP, 3 runs (98 atoms): 581 to 759 s each on 16 vCPUs (AMD EPYC, Intel Xeon)."]}